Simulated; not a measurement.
{"formula": "Mn2FeWO6", "space_group": "P1", "property": "dielectric response", "method": {"name": "r²SCAN+U (U = 1.7 eV on Mn, 2.5 eV on Fe and 3 eV on W) finite displacements for the vibrations and the Born charges, by forces and Berry phases, and HSE06 perturbation theory for the electronic permittivity, at 0 K, in its magnetic order", "program": "dft", "known_error": "In our tests of this method on magnetic insulators in which HSE06 gave a value, most of them with a U, the electronic permittivity was typically 5% from the measured one (12 crystals, whose mean errors reached 10%), and the static one typically 7% (15, many measured at room temperature, whose mean errors reached 21%)."}, "notes": ["Perturbation theory here doesn't take r²SCAN with spin, so the electronic permittivity is HSE06's, on the same structure.", "The indices and the reflectance, at normal incidence, hold well below the gap and above the vibrations, and the polarisability is by Clausius and Mossotti's relation. A single permittivity is a mean over directions, and the single index and the reflectance follow from the mean electronic permittivity. The principal indices are listed lowest first, and the birefringence is their spread.", "Tensors have x along a and y in the plane of a and b, and a Born tensor is that of the atom at its site's listed position, with a row for each direction of the field. An element's sites are numbered in the structure's order.", "The listed frequencies are harmonic, at Γ and transverse, with each degenerate set given once. Stability away from Γ wasn't calculated.", "The static permittivity is for a cell that keeps its shape, so it leaves out any part from a piezoelectric strain.", "The values leave out spin–orbit coupling.", "The remaining notes are on the crystal's structure and ground state.", "In our tests on oxides, the gap in r²SCAN with a U missed measured ones by 0.5 eV on average, and was about as often too wide as too narrow.", "With spin–orbit coupling a gap in r²SCAN+U is usually too narrow, so it needn't be nearer the real one than the gap without.", "r²SCAN+U can choose the wrong magnetic order, or give one to a crystal that really has none.", "With a U, an order of the d orbitals can distort a crystal far more than it really does."], "caution": "The crystal's structure or ground state is in some doubt; see the notes after the results.", "structure": {"cell": {"a": 5.286, "b": 5.292, "c": 5.53, "alpha": 117.43, "beta": 91.47, "gamma": 119.3}, "sites": [["Mn", "1a", 0, 0, 0], ["Mn", "1a", 0.4925, 0.9879, 0.4834], ["Fe", "1a", 0.7721, 0.546, 0.3276], ["W", "1a", 0.2813, 0.5623, 0.8448], ["O", "1a", 0.0815, 0.7247, 0.1225], ["O", "1a", 0.1635, 0.7041, 0.6335], ["O", "1a", 0.399, 0.4705, 0.1296], ["O", "1a", 0.5326, 0.4598, 0.6458], ["O", "1a", 0.6447, 0.0334, 0.1155], ["O", "1a", 0.9291, 0.1088, 0.6478]], "relaxed_in": "r²SCAN+U (U = 1.7 eV on Mn, 2.5 eV on Fe and 3 eV on W)", "starting_structure": "a calculated one from the Materials Project"}, "values": {"static_permittivity": 23.0, "electronic_permittivity": 5.09, "ionic_permittivity": 17.9, "refractive_index": 2.26, "principal_refractive_indices": [2.215, 2.267, 2.287], "birefringence": 0.072, "reflectance_below_the_gap": 0.149, "electronic_polarisability_Å3_per_formula_unit": 15.6, "static_permittivity_tensor": [[21.5, -0.9, -1.2], [-0.9, 19.9, -0.5], [-1.2, -0.5, 27.6]], "electronic_permittivity_tensor": [[5.11, 0.06, -0.05], [0.06, 5.1, 0.15], [-0.05, 0.15, 5.07]], "born_charges_e": [{"site": "Mn1", "mean": 2.41, "tensor": [[2.73, -0.11, -0.01], [0.15, 2.77, -0.02], [0.02, 0.01, 1.74]]}, {"site": "Mn2", "mean": 2.52, "tensor": [[2.36, -0.25, -0.02], [0.23, 2.36, 0.07], [0.01, 0.04, 2.83]]}, {"site": "Fe", "mean": 2.66, "tensor": [[2.93, 0.31, 0.21], [-0.47, 2.31, -0.13], [0.22, -0.07, 2.74]]}, {"site": "W", "mean": 7.63, "tensor": [[7.7, -0.07, 0.04], [0.07, 7.68, 0.24], [-0.08, 0.22, 7.5]]}, {"site": "O1", "mean": -2.59, "tensor": [[-3.26, 0.09, 1.09], [-0.09, -1.8, 0.37], [0.86, 0.33, -2.7]]}, {"site": "O2", "mean": -2.52, "tensor": [[-2.39, 0.82, -0.64], [0.91, -2.79, 1.0], [-0.9, 1.18, -2.39]]}, {"site": "O3", "mean": -2.58, "tensor": [[-2.24, 0.61, -0.83], [0.61, -2.84, 0.68], [-0.72, 0.53, -2.65]]}, {"site": "O4", "mean": -2.45, "tensor": [[-3.61, -0.1, 1.11], [-0.07, -1.56, -0.08], [1.41, -0.04, -2.18]]}, {"site": "O5", "mean": -2.55, "tensor": [[-2.21, -0.58, -0.31], [-0.69, -2.72, -1.17], [-0.22, -0.97, -2.71]]}, {"site": "O6", "mean": -2.53, "tensor": [[-2.01, -0.73, -0.64], [-0.65, -3.41, -0.96], [-0.6, -1.24, -2.18]]}], "infrared_active_frequencies_cm-1": [105, 151, 161, 168, 183, 186, 197, 204, 215, 223, 237, 268, 281, 291, 342, 346, 357, 376, 445, 457, 479, 537, 557, 570, 615, 623, 785], "permittivity_that_each_adds": [0.26, 0.97, 1.33, 1.04, 0.42, 0.25, 3.32, 1.57, 0.69, 0.62, 0.1, 0.45, 0.36, 0.75, 0.09, 1.72, 1.71, 0.1, 0.4, 0.35, 0.36, 0.03, 0.03, 0.39, 0.31, 0.32, 0.01], "other_optical_frequencies_cm-1": [], "highest_polar_longitudinal_frequency_cm-1": 793}, "ground_state": {"method": "r²SCAN+U", "program": "dft", "energy_above_hull_meV_per_atom": 33, "magnetic_order": "antiferromagnetic"}, "notes_on_the_results": {"notes": ["Of the 17.9 that the ions add to the mean permittivity, 3.32 comes from the vibration at 197 cm⁻¹ (kinetic energy 55% Mn, 31% O and 12% Fe), 1.72 from that at 346 cm⁻¹ (79% O and 13% Mn) and 1.71 from that at 357 cm⁻¹ (82% O and 14% Mn). The lowest vibration that adds 0.1 or more is at 105 cm⁻¹ (78% Mn and 16% W), and adds 0.26. The polar vibrations' mean frequency, weighted by what each adds and taken over inverse squares, is 216 cm⁻¹.", "The lowest optical vibration's kinetic energy is 78% Mn and 16% W, and the highest one's 100% O.", "For comparison, the crystal was relaxed again and calculated wholly in PBEsol, with a U of 3.5 eV on Fe, 3.9 eV on Mn and 6.2 eV on W. Its volume there is 0.3% smaller. That gives a mean electronic permittivity of 5.85 and a static one of 24.4, with the lowest vibration at 102 cm⁻¹. That relaxation, and any run in PBEsol with phonons or Berry phases, count in this record's times, but not in its values.", "The remaining notes are on the crystal's structure and ground state.", "The crystal's relaxation began in space group R3 with 10 atoms in the primitive cell, and didn't keep that symmetry.", "The lowest calculated mixture of competing phases rests on the fitted energy of Fe, with which that metal's compounds are usually off by 0.1 eV for each of its atoms, and seldom by over 0.3. Alloys and other metal-rich compounds of Fe are left out in r²SCAN+U, and one of them might lower the mixture."]}, "run_times": {"this_property": ["r²SCAN+U finite-difference Γ-point phonons with their ground state (20 atoms, 75 k-points, spin-polarised): 1.9 h on 16 vCPUs (AMD EPYC).", "r²SCAN+U single point with Berry-phase polarisation, 61 runs (20 atoms, 108 k-points, spin-polarised): 2.1 to 6.7 min each on 16 vCPUs, summing to 3.4 h.", "HSE06 single point (20 atoms, 24 k-points, spin-polarised): 10 min on 16 vCPUs (AMD EPYC).", "HSE06 DFPT permittivity and Born charges with their ground state (20 atoms, 24 k-points, spin-polarised): 53 min on 32 vCPUs (AMD EPYC).", "PBEsol+U single point, 3 runs (20 atoms, spin-polarised): from 13 s (60 k-points) to 34 s (196 k-points) on 16 vCPUs (AMD EPYC), summing to 63 s.", "PBEsol+U single point, 2 runs (20 atoms, 24 k-points, spin-polarised, light settings): 12 to 19 s each on 4 vCPUs (AMD EPYC).", "PBEsol+U search for the lowest filling of the orbitals, 2 runs (20 atoms, 12 k-points, spin-polarised, light settings): 9 to 47 s each on 4 vCPUs (AMD EPYC).", "PBEsol+U relaxation (20 atoms, 60 k-points, spin-polarised, 6 steps): 26 s on 16 vCPUs (AMD EPYC).", "PBEsol+U single point with band energies, 2 runs (20 atoms, 196 k-points, spin-polarised): 36 s (bands at 37 k-points) and 52 s (bands at 134 k-points) on 16 vCPUs (AMD EPYC).", "PBEsol+U DFPT Γ-point phonons, permittivity and Born charges with their ground state (20 atoms, 75 k-points, 144-point k-mesh for the field's response in a reduced basis, spin-polarised): 1.7 h on 16 vCPUs (AMD EPYC).", "Together these used 143 vCPU-hours."]}}